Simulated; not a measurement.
{"conductor": "Zr (hcp)", "boundary": "(32-51) twin boundary", "disorientation_deg": 19, "series": ["The resistance of grain boundaries in Zr (hcp): twins by 180° about the boundary's normal", "The resistance of the (32-51) twin boundary in hcp conductors"], "method": "Landauer transmission at zero bias between two semi-infinite perfect crystals, from plane-wave PAW DFT in our DFT code, in r²SCAN, PBEsol and LAK (the meta-GGA of Lebeda, Aschebrock and Kümmel), all on one structure. The junction's potential comes from a slab of 170 atoms, with about 15 Å or more of each crystal, k-points that span 38 Å or more, a Gaussian smearing of 0.1 eV and no search for lower electronic states. Each crystal's potential comes from a bulk run of its own. The plane waves fade out smoothly around 300 eV in r²SCAN, 300 eV in PBEsol and 570 eV in LAK. The conductance per area, G, is averaged over the electrons' energies at 300 K, with the atoms at rest, and is summed over 483 inequivalent k-points in r²SCAN, which the program refined. With G₁ and G₂ the perfect crystals' ballistic conductances, the specific resistance is 1/G − (1/G₁ + 1/G₂)/2, a formula that takes the arriving electrons' directions to be randomised. 1 fΩ m² is 10⁻¹⁵ Ω m². In r²SCAN, PBEsol and LAK we left out the program's second self-consistent run, at 300 K and on refined k-points.", "structure_found_by": "The clean boundary is flat, ordered and at 0 K. 802 trials on interatomic potentials, ranked by the learned potential PET-MAD, proposed its forms. r²SCAN relaxed the best in a periodic bicrystal, whose boundaries are about 13 Å apart, and this is the lowest that ended soundly, or the simplest that ties with it. It was then set between two perfect crystals at r²SCAN's lattice, which were held at the offset of that bicrystal's grains, and r²SCAN relaxed the 25 Å between them again, in a slab with about 7 Å or more of each.", "tests": "On 15 ordered grain boundaries in 11 conductors, 25 Å of each crystal in the slab changed the resistance by at most 0.5%. Relaxing a region about 10 Å thicker around each of those boundaries changed its resistance by at most 2%. As a second code, SIESTA with TBtrans repeated 200 of our smaller ordered boundaries in PBEsol, on the same structures and by the same formula. Of those, 95 had a guest, and 183 were drawn at random. It gave no result on 2 more. Our DFT code's whole resistance differed from SIESTA's by a median 1.3%, and by at most 20%.", "lab_check": "This method missed its lab check. As a share of what measured polycrystals show for each boundary crossed, which is itself uncertain by up to twofold, the median resistance of clean coincidence boundaries was about 90% in Al, 20% in Cu and 20% in Ni. Against less certain measurements it was about 50% in Au and 80% in Mo. Aluminium's coherent twin resisted 9 times as much as in its one measurement, in each of two programs. Earlier studies by this method missed too, as real boundaries in bulk metals resisted more than the calculated ones.", "results": {"r²SCAN": {"specific_resistance_fOhm_m2": 2.14, "conductance_per_fOhm_m2": 0.2387, "perfect_crystal's_ballistic_conductance_per_fOhm_m2": 0.488, "percent_of_channels_reflected": 51.1, "program's_estimate_of_the_k_sum's_error_in_the_conductance_percent": 0.7}, "PBEsol": {"specific_resistance_fOhm_m2": 2.11, "conductance_per_fOhm_m2": 0.2475, "perfect_crystal's_ballistic_conductance_per_fOhm_m2": 0.518, "percent_of_channels_reflected": 52.3, "program's_estimate_of_the_k_sum's_error_in_the_conductance_percent": 0.7}, "LAK": {"specific_resistance_fOhm_m2": 2.13, "conductance_per_fOhm_m2": 0.2365, "perfect_crystal's_ballistic_conductance_per_fOhm_m2": 0.476, "percent_of_channels_reflected": 50.4, "program's_estimate_of_the_k_sum's_error_in_the_conductance_percent": 0.6}}, "range_across_methods_as_percent_of_their_mean": 1.4, "resistivity_that_one_such_boundary_across_a_line_every_10_nm_would_add_uOhm_cm": {"r²SCAN": 21.4, "PBEsol": 21.1, "LAK": 21.3}, "copper_calculated_likewise": {"boundary": "Σ5 (210)[001] symmetric tilt boundary", "specific_resistance_fOhm_m2": {"r²SCAN": 0.142, "PBEsol": 0.14, "LAK": 0.146}, "this_boundary's_over_that": {"r²SCAN": 15, "PBEsol": 15, "LAK": 15}}, "the_boundary": {"about": "In r²SCAN, for the clean boundary in the periodic bicrystal. A bond joins atoms within 3.9 Å. An atom is disturbed if its neighbours lie, as a root mean square, over a tenth of the shortest bond from their places in either grain. The grains are distorted even in their middles, so the bicrystal's two boundaries interact. ", "lattice_constants_A": [3.245, 3.245, 5.154], "energy_J_m2": 0.635, "excess_volume_A3_per_A2": 0.07, "repeat's_area_A2": 73.5, "the_boundary's_plane_is": "a mirror", "disturbed_atoms_per_nm2": 24.5, "net_bonds_missing_per_nm2": 0.0, "shortest_distances_A": {"bicrystal": {"Zr–Zr": 2.8}, "bulk": {"Zr–Zr": 3.19}}}, "its_electrons": {"method": "r²SCAN", "percent_reflected_at_0.15_eV_below_the_Fermi_level_at_it_and_0.15_eV_above": [51, 51, 52]}, "structure": {"repeat_in_the_plane_A": [[7.626, 0.0, 0.0], [-2.7306, 9.6344, 0.0]], "lower_crystal": {"fills_the_heights_below_A": 0.353, "vectors_A": [[7.626, 0.0, 0.0], [-2.7306, 9.6344, 0.0], [4.1426, -3.7445, 0.6397]], "atoms_A": [["Zr", -1.561, -0.312, 6.484], ["Zr", 1.561, 0.312, 6.377]]}, "atoms_between_A": [["Zr", 2.972, 5.099, 0.613], ["Zr", -0.156, 4.476, 0.717], ["Zr", 7.115, 1.361, 1.258], ["Zr", 3.99, 0.736, 1.365], ["Zr", 0.905, 7.24, 1.892], ["Zr", 5.4, 6.628, 1.995], ["Zr", 5.035, 3.499, 2.551], ["Zr", 1.914, 2.881, 2.65], ["Zr", -1.167, 9.395, 3.181], ["Zr", 3.333, 8.778, 3.279], ["Zr", 2.971, 5.639, 3.825], ["Zr", -0.166, 5.023, 3.91], ["Zr", -0.511, 1.925, 4.472], ["Zr", 3.993, 1.276, 4.581], ["Zr", 0.909, 7.784, 5.079], ["Zr", 5.39, 7.163, 5.18], ["Zr", 5.029, 4.021, 5.775], ["Zr", 1.917, 3.42, 5.86], ["Zr", 1.581, 0.33, 6.36], ["Zr", 3.355, 9.347, 6.464], ["Zr", -0.174, 5.552, 7.058], ["Zr", 2.953, 6.178, 7.031], ["Zr", -0.512, 2.463, 7.74], ["Zr", 4.003, 1.795, 7.854], ["Zr", 0.936, 8.32, 8.204], ["Zr", 5.39, 7.734, 8.306], ["Zr", 5.044, 4.585, 8.957], ["Zr", 1.946, 3.897, 9.061], ["Zr", 1.526, 0.887, 9.6], ["Zr", 6.063, 0.199, 9.736], ["Zr", -0.175, 6.084, 10.099], ["Zr", 2.996, 6.417, 10.269], ["Zr", -0.449, 3.064, 11.042], ["Zr", 3.98, 2.528, 11.143], ["Zr", 0.874, 8.986, 11.258], ["Zr", -2.177, 8.113, 11.316], ["Zr", 0.119, 6.568, 12.861], ["Zr", 3.001, 7.472, 12.861], ["Zr", 6.048, 0.857, 12.861], ["Zr", 1.578, 1.174, 12.861], ["Zr", 2.002, 4.325, 12.861], ["Zr", 5.168, 5.029, 12.861], ["Zr", -2.177, 8.113, 14.406], ["Zr", 0.874, 8.986, 14.464], ["Zr", 3.98, 2.528, 14.58], ["Zr", -0.449, 3.064, 14.68], ["Zr", 2.996, 6.417, 15.453], ["Zr", -0.175, 6.084, 15.623], ["Zr", 6.063, 0.199, 15.986], ["Zr", 1.526, 0.887, 16.122], ["Zr", 1.946, 3.897, 16.661], ["Zr", 5.044, 4.585, 16.765], ["Zr", 5.39, 7.734, 17.416], ["Zr", 0.936, 8.32, 17.519], ["Zr", 4.003, 1.795, 17.868], ["Zr", -0.512, 2.463, 17.983], ["Zr", 2.953, 6.178, 18.691], ["Zr", -0.174, 5.552, 18.665], ["Zr", 3.355, 9.347, 19.258], ["Zr", 1.581, 0.33, 19.362], ["Zr", 1.917, 3.42, 19.862], ["Zr", 5.029, 4.021, 19.947], ["Zr", 5.39, 7.163, 20.542], ["Zr", 0.909, 7.784, 20.643], ["Zr", 3.993, 1.276, 21.141], ["Zr", -0.511, 1.925, 21.25], ["Zr", -0.166, 5.023, 21.812], ["Zr", 2.971, 5.639, 21.897], ["Zr", 3.333, 8.778, 22.443], ["Zr", -1.167, 9.395, 22.542], ["Zr", 1.914, 2.881, 23.073], ["Zr", 5.035, 3.499, 23.171], ["Zr", 5.4, 6.628, 23.727], ["Zr", 0.905, 7.24, 23.83], ["Zr", 3.99, 0.736, 24.358], ["Zr", 7.115, 1.361, 24.464], ["Zr", -0.156, 4.476, 25.006], ["Zr", 2.972, 5.099, 25.11]], "upper_crystal": {"fills_the_heights_above_A": 25.369, "vectors_A": [[-7.626, 0.0, 0.0], [2.7306, -9.6344, 0.0], [-4.1426, 3.7445, 0.6397]], "atoms_A": [["Zr", 6.457, 9.946, 19.345], ["Zr", 3.334, 9.322, 19.238]]}}, "run_times": ["r²SCAN relaxation between two leads, in our DFT code (122 atoms): 279 s on 32 vCPUs (Intel Xeon).", "r²SCAN transmission in our DFT code (170 atoms): 156 s on one H100.", "PBEsol transmission in our DFT code (170 atoms): 143 s on one H100.", "LAK transmission in our DFT code (170 atoms): 291 s on one H100."]}